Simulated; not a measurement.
{"formula": "WSe2", "space_group": "P6_3/mmc", "property": "point defect", "of": {"defect": "As on Se's site"}, "method": {"name": "r²SCAN+rVV10 supercell at one k-point, searched from several starting structures in PBEsol, corrected for its size, and set against HSE06's band edges, with the energies of the states that are stable or nearly so from a larger supercell of 114 atoms", "program": "VASP 6.6.1, with our DFT code for the band edges and the permittivity, and pydefect 0.10.1 for the correction", "known_error": "Twenty-four acceptors' levels were 0.26 eV from measured ones on average, and mostly too deep; formation energies were 0.5 eV off for Schottky and Frenkel pairs, nearly all in halides, and a like calculation of neutral oxygen vacancies was 0.8 eV off; those tests had no larger supercell, with which 21 acceptors' error fell from 0.22 to 0.16 eV."}, "notes": ["Charges from +1 to −1 were calculated, in a supercell of 54 atoms whose images lie 9.9 Å apart. There, at one mean-value k-point, away from Γ, VASP relaxed nine defect structures with PBEsol, and then, with r²SCAN+rVV10, the best at each charge that the defect held. A relaxation stops, often at its first step in the second functional, once it is predicted to gain under 4 meV more in the first or 8 meV in the second, and that gain is counted. One that runs out of steps may have up to 50 meV left. The size correction (after Kumagai and Oba) uses a static permittivity of 6.4 to 14.6 by axis.", "Only the nearest neighbours are listed, so longer bonds may be left out.", "The remaining notes are on the crystal's structure and ground state.", "The gap in r²SCAN+rVV10 is typically 20 to 30% too narrow, by our tests."], "caution": "Some of these results are doubtful; see the notes after them.", "structure": {"cell": {"a": 3.3, "c": 13.149}, "sites": [["W", "2c", "1/3", "2/3", 0.25], ["Se", "4f", "1/3", "2/3", 0.6233]], "relaxed_in": "r²SCAN+rVV10", "starting_structure": "a measured one from the Crystallography Open Database"}, "values": {"host_band_gap_eV": 1.5, "stable_charges": [0, -1], "transition_levels": [{"charges": "0/-1", "above_valence_band_eV": 0.09, "below_conduction_band_eV": 1.41, "kind": "shallow acceptor"}], "formation_energy_with_fermi_level_at_valence_band_top_eV": {"0": 0.91, "-1": 1.0}, "formation_energy_with_fermi_level_in_mid_gap_eV": 0.25, "growth_for_these_energies": {"favours_the_defect": "most", "chemical_potentials_from_elements_at_0_K_eV": {"As": 0.0, "Se": -0.78}, "in_equilibrium_with": ["elemental As", "solid W₂As₃ from the Materials Project"]}}, "ground_state": {"method": "r²SCAN+rVV10", "program": "our DFT code", "energy_above_hull_meV_per_atom": 0, "magnetic_order": "none"}, "notes_on_the_results": {"notes": ["Aligned by the mean electrostatic potential, HSE06's valence-band top lies 0.18 eV below r²SCAN+rVV10's, and its conduction-band bottom 0.20 eV above r²SCAN+rVV10's, whose gap is 1.12 eV with the supercell's settings. These values leave out spin–orbit coupling, which narrows the ground state's gap by 0.08 eV. Unless it is said below, a deep level stays put while those edges move, so its depth changes by that edge's shift.", "With r²SCAN+rVV10, VASP also relaxed the states that are stable or nearly so in a larger supercell, of 114 atoms whose images lie 14.4 Å apart, and corrected them likewise. That changed their energies by +0.02 eV at +1, +0.01 eV at 0 and −0.03 eV at −1. The results include those changes, while the structures and any other state's energy are the first cell's. Counting from the valence-band top, the first cell alone gave (0/−1) shallow, about 0.093 eV from the valence-band top by a hydrogen-like model.", "The level (0/−1) is shallow: no deeper state of its hole was found by a search that began in PBEsol, and a hydrogen-like model with a calculated band mass of 0.84 free-electron masses binds it by roughly 0.093 eV.", "At a charge of −1, it has 3 W at 2.55 Å, where Se had 3 W at 2.53 Å.", "With the Fermi level at the valence-band top, the formation energy is 1.16 eV at a charge of +1. By these runs that charge is never stable, and in a larger cell the defect may not keep it.", "With the Fermi level less than 0.50 eV below the conduction-band bottom its energy is below zero, so it would form until it had pushed the Fermi level back."]}, "run_times": {"this_property": ["Our DFT code, r²SCAN single point, 2 runs (6 atoms): 4 s (363 k-points) and 6 s (98 k-points) on 4 vCPUs.", "Our DFT code, r²SCAN single point with band energies, 3 runs (6 atoms): from 4 s (98 k-points, bands at 27 k-points) to 15 s (243 k-points, bands at 4 k-points) on 4 vCPUs, summing to 28 s.", "Our DFT code, HSE06 single point with band energies (6 atoms, 128 k-points, bands at 3 k-points): 21 s on 16 vCPUs (AMD EPYC).", "Our DFT code, r²SCAN DFPT Γ-point phonons, permittivity and Born charges with their ground state (6 atoms, 128 k-points, 128-point k-mesh for the density and further k-points of its own for the field's response): 44 s on 4 vCPUs (AMD EPYC 9R45).", "pydefect, finite-size charge corrections, 11 runs: 2 s each on 4 vCPUs (Intel Xeon), summing to 22 s.", "Its runs, timed or not, include those on the perfect crystal, and any on an element, but not those behind its hull of competing phases."]}}